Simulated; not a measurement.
{"formula": "Ba4LuSbO8", "space_group": "Cmmm", "property": "relaxed structure and formation energy", "method": {"name": "r²SCAN", "program": "dft", "known_error": "On oxides and halides in our tests, it missed measured formation enthalpies by 0.07 eV per atom and volumes by 1% on average. Its competing phases and elements may have used any of our builds. Put on one zero, their energies agreed within 0.13 meV per atom in nine of ten, but about one magnetic run in fifty ended in another state."}, "notes": ["A learned potential took the relaxation's first steps, and DFT finished it. No distortion of lower symmetry was looked for, except any that an order of spins or orbitals brings, so the crystal may be unstable against one.", "The values with spin–orbit coupling rest on a further run, with no atom moved. All the others leave it out.", "The hull is built from a list of measured and predicted phases of these elements, in the same method. Most of those were relaxed by a learned potential and then loosely by DFT, which in a few left the potential's cell as it was.", "A label such as Ba1 counts that element's sites, in the structure's order.", "The formation energy is relative to bcc Ba, hcp Lu (ferromagnetic in r²SCAN, unlike the real metal; the moments lower that metal by about 25 meV per Lu atom), rhombohedral Sb and O₂ molecules.", "Our list of phases has no other structure of this formula, so none was compared.", "The gap in r²SCAN is typically 20 to 30% too narrow, by our tests."], "values": {"formation_energy_eV_per_atom": -2.917, "energy_above_hull_meV_per_atom": 0, "cohesive_energy_eV_per_atom": 5.61, "band_gap_eV": 3.46, "gap_is_direct": false, "least_direct_gap_eV": 3.71, "density_g_per_cm3": 6.88, "volume_Å3_per_atom": 16.78, "magnetic_order": "none", "formation_energy_with_spin_orbit_eV_per_atom": -2.914, "band_gap_with_spin_orbit_eV": 3.39, "least_direct_gap_with_spin_orbit_eV": 3.58, "dimensions_of_bonding": 3, "is_polar": false, "nearest_neighbours_Å": {"Sb–O": 1.98, "Lu–O": 2.19, "Ba–O": 2.55}, "neighbours": {"Ba1": "9 O (1 at 2.55, 4 at 2.90 and 4 at 2.95 Å)", "Ba2": "9 O at 2.73 to 2.96 Å", "Lu": "6 O (4 at 2.19 and 2 at 2.21 Å) [LuO₆ octahedron]", "Sb": "6 O (4 at 1.98 and 2 at 2.03 Å) [SbO₆ octahedron]", "O1": "1 Lu at 2.21 Å and 5 Ba (1 at 2.55, 2 at 2.95 and 2 at 2.96 Å)", "O2": "1 Sb at 2.03 Å and 5 Ba (1 at 2.73, 2 at 2.94 and 2 at 2.95 Å)", "O3": "1 Sb at 1.98 Å, 1 Lu at 2.19 Å and 4 Ba (2 at 2.87 and 2 at 2.90 Å)"}, "shortest_distances_of_other_pairs_Å": {"Ba–Lu": 3.56, "Ba–Sb": 3.56, "Ba–Ba": 3.99}, "lowest_mixture_of_other_formulas": [{"formula": "Ba2LuSbO6", "space_group": "Fm-3m", "share_of_atoms": 0.714, "formation_energy_eV_per_atom": -2.956, "structure_is_from": "the Materials Project"}, {"formula": "BaO", "space_group": "Fm-3m", "share_of_atoms": 0.286, "formation_energy_eV_per_atom": -2.759, "structure_is_from": "the Materials Project"}], "energy_above_that_mixture_meV_per_atom": -17}, "structure": {"cell": {"a": 5.889, "b": 13.503, "c": 5.909}, "sites": [["Ba", "4i", 0, 0.3524, 0], ["Ba", "4j", 0, 0.1477, 0.5], ["Lu", "2a", 0, 0, 0], ["Sb", "2c", 0.5, 0, 0.5], ["O", "4i", 0, 0.1636, 0], ["O", "4j", 0, 0.3498, 0.5], ["O", "8o", 0.2596, 0, 0.2646]], "relaxed_in": "r²SCAN", "before_relaxation": {"source": "a guess, made by putting other elements into another crystal's structure, and relaxing or resizing it with learned potentials", "space_group": "Cmmm", "cell": {"a": 5.887, "b": 13.462, "c": 5.906}, "sites": [["Ba", "4i", 0, 0.3523, 0], ["Ba", "4j", 0, 0.1474, 0.5], ["Lu", "2a", 0, 0, 0], ["Sb", "2c", 0.5, 0, 0.5], ["O", "4i", 0, 0.1638, 0], ["O", "4j", 0, 0.3491, 0.5], ["O", "8o", 0.2588, 0, 0.2638]]}}, "notes_on_the_results": {"notes": ["Through its 9 O, Ba1 shares faces with 5 Ba, 2 Lu and 2 Sb, edges with 4 Ba, and corners with 8 Ba and 1 Lu. Through its 9 O, Ba2 shares faces with 5 Ba, 2 Lu and 2 Sb, edges with 4 Ba, and corners with 8 Ba and 1 Sb. Through its 6 O, Lu shares faces with 8 Ba, and corners with 2 Ba and 4 Sb. Through its 6 O, Sb shares faces with 8 Ba, and corners with 2 Ba and 4 Lu.", "The relaxed crystal is itself among the listed phases, one built by analogy with a form of Ba₄InSbO₈.", "No moments survive from a start with parallel spins.", "The band gap is indirect, from the zone-boundary point k = (0, 0, 0.5) to the zone-boundary point k = (0, 1, 0). The least direct gap lies at the zone-boundary point k = (0, 1, 0). Here k is in the reciprocal axes of the conventional cell."]}, "run_times": {"relaxation_and_ground_state": ["The learned potential PET-MAD, first guess at the structure, which DFT may not use (14 atoms): 14 s on 4 vCPUs (AMD EPYC).", "r²SCAN single point, 3 runs (14 atoms): from 6 s (36 k-points) to 14 s (200 k-points) on 4 vCPUs (AMD EPYC), summing to 31 s.", "r²SCAN relaxation (14 atoms, 36 k-points, 6 steps): 12 s on 4 vCPUs (AMD EPYC).", "r²SCAN single point with band energies (14 atoms, 36 k-points, bands at 73 k-points): 5 s on 16 vCPUs (AMD EPYC).", "r²SCAN single point with band energies, 2 runs (14 atoms, 36 k-points): 8 s (bands at 11 k-points) and 11 s (bands at 17 k-points) on 4 vCPUs (AMD EPYC).", "r²SCAN+SOC single point with band energies (14 atoms, 36 k-points, bands at 11 k-points): 13 s on 16 vCPUs (Intel Xeon).", "Together these used 9.9 vCPU-minutes."]}}